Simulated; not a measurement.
{"series": "Core levels of the products of the adsorption of the dimethylaminosilanes on bare Co(0001)", "what_changes": "the number of amino groups", "about": "These values are gathered from the members' own records, and the series may have further members that aren't given here. A pair of members is compared in the methods that have both. The methods disagree on it if two put it in opposite orders, each by more than any stated margin, and it's otherwise too close to tell if one is within that margin. Signs are counted likewise. A percentage is null where the mean size is within the margin. Agreement between methods doesn't show that they're right.", "quantities": [{"quantity": "Si 2p3/2 binding energy from the Fermi level, in eV", "methods_and_checks": ["Plane-wave PAW DFT in VASP 6.6.1, as the difference of total energies with and without a core hole, corrected on a surface for the hole's periodic images. Each functional takes the same structure, which r²SCAN+rVV10 in our DFT code relaxed, mostly from a learned potential's proposal. Each element's binding energies are tied to one measured line, so the functionals' agreement on their size shows little, and it's their changes between members that test them. The runs have a frozen core, and on our test molecules r²SCAN's 2p shifts of Al, Si, P and S were on average 6 to 7% larger than all-electron PySCF's, by up to 0.6 eV, and some metals' were off by as large a share or more. A small shift whose initial- and final-state parts nearly cancel can be off by a larger one. A member with unlike atoms of an element gives the sort that its note names. Unless the quantity names an element, that atom can be of another element from one member to the next, as the one that binds comes first. Outside metals each face has its own zero, its vacuum level, so a change of binding energy between faces includes that of their potentials, and spectra wouldn't show it as it stands. Members can differ in their site and coverage, and their own records have the known errors."], "members": [{"member": "SiH4", "note": "2p3/2 of Si in SiH3, bonded to 3 H, and to 3 Co of the surface; its sort is unchecked against measurements", "r²SCAN": 99.66, "RPBE": 99.73, "PBEsol": 99.76}, {"member": "SiH(NMe2)3", "note": "2p3/2 of Si in C6H18N3Si, bonded to 3 N, and to 3 Co of the surface; its sort is unchecked against measurements", "r²SCAN": 100.61, "RPBE": 100.65, "PBEsol": 100.64}], "agreement": {"margin": 0.1, "all methods": {"on_each_member's_sign": {"agree": 2, "disagree": 0}, "on_each_pair's_order": {"agree": 1, "disagree": 0}}, "RPBE against r²SCAN": {"on_each_member's_sign": {"agree": 2, "disagree": 0}, "on_each_pair's_order": {"agree": 1, "disagree": 0}, "mean_difference": 0.055, "mean_absolute_difference_as_percent_of_the_mean_size": 0.1, "mean_absolute_difference_in_changes_between_members_as_percent_of_their_mean_size": 3.2}, "PBEsol against r²SCAN": {"on_each_member's_sign": {"agree": 2, "disagree": 0}, "on_each_pair's_order": {"agree": 1, "disagree": 0}, "mean_difference": 0.065, "mean_absolute_difference_as_percent_of_the_mean_size": 0.1, "mean_absolute_difference_in_changes_between_members_as_percent_of_their_mean_size": 7.4}}}, {"quantity": "shift of the named atom's line from the free molecule's, in eV", "methods_and_checks": ["Plane-wave PAW DFT in VASP 6.6.1, as the difference of total energies with and without a core hole, corrected on a surface for the hole's periodic images. Each functional takes the same structure, which r²SCAN+rVV10 in our DFT code relaxed, mostly from a learned potential's proposal. Each element's binding energies are tied to one measured line, so the functionals' agreement on their size shows little, and it's their changes between members that test them. The runs have a frozen core, and on our test molecules r²SCAN's 2p shifts of Al, Si, P and S were on average 6 to 7% larger than all-electron PySCF's, by up to 0.6 eV, and some metals' were off by as large a share or more. A small shift whose initial- and final-state parts nearly cancel can be off by a larger one. A member with unlike atoms of an element gives the sort that its note names. Unless the quantity names an element, that atom can be of another element from one member to the next, as the one that binds comes first. Outside metals each face has its own zero, its vacuum level, so a change of binding energy between faces includes that of their potentials, and spectra wouldn't show it as it stands. Members can differ in their site and coverage, and their own records have the known errors."], "members": [{"member": "SiH4", "note": "2p3/2 of Si in SiH3, bonded to 3 H, and to 3 Co of the surface; counted from free SiH4's Si bonded to 4 H; its sort is unchecked against measurements", "r²SCAN": -2.43, "RPBE": -2.59, "PBEsol": -2.24}, {"member": "SiH(NMe2)3", "note": "2p3/2 of Si in C6H18N3Si, bonded to 3 N, and to 3 Co of the surface; counted from free SiH(NMe2)3's Si bonded to H and 3 N; its sort is unchecked against measurements", "r²SCAN": -0.54, "RPBE": -0.63, "PBEsol": -0.34}], "agreement": {"margin": 0.1, "all methods": {"on_each_member's_sign": {"agree": 2, "disagree": 0}, "on_each_pair's_order": {"agree": 1, "disagree": 0}}, "RPBE against r²SCAN": {"on_each_member's_sign": {"agree": 2, "disagree": 0}, "on_each_pair's_order": {"agree": 1, "disagree": 0}, "mean_difference": -0.125, "mean_absolute_difference_as_percent_of_the_mean_size": 8.4, "mean_absolute_difference_in_changes_between_members_as_percent_of_their_mean_size": 3.7}, "PBEsol against r²SCAN": {"on_each_member's_sign": {"agree": 2, "disagree": 0}, "on_each_pair's_order": {"agree": 1, "disagree": 0}, "mean_difference": 0.195, "mean_absolute_difference_as_percent_of_the_mean_size": 13.1, "mean_absolute_difference_in_changes_between_members_as_percent_of_their_mean_size": 0.5}}}, {"quantity": "shift from the substrate's own line, of a surface atom that the species has changed, in eV", "methods_and_checks": ["Plane-wave PAW DFT in VASP 6.6.1, as the difference of total energies with and without a core hole, corrected on a surface for the hole's periodic images. Each functional takes the same structure, which r²SCAN+rVV10 in our DFT code relaxed, mostly from a learned potential's proposal. Each element's binding energies are tied to one measured line, so the functionals' agreement on their size shows little, and it's their changes between members that test them. The runs have a frozen core, and on our test molecules r²SCAN's 2p shifts of Al, Si, P and S were on average 6 to 7% larger than all-electron PySCF's, by up to 0.6 eV, and some metals' were off by as large a share or more. A small shift whose initial- and final-state parts nearly cancel can be off by a larger one. A member with unlike atoms of an element gives the sort that its note names. Unless the quantity names an element, that atom can be of another element from one member to the next, as the one that binds comes first. Outside metals each face has its own zero, its vacuum level, so a change of binding energy between faces includes that of their potentials, and spectra wouldn't show it as it stands. Members can differ in their site and coverage, and their own records have the known errors."], "members": [{"member": "SiH4", "note": "2p3/2 of surface Co bonded to H and 9 Co, and to Si of the species; its own record has a doubt; its sort is unchecked against measurements", "r²SCAN": 0.04, "RPBE": 0.02, "PBEsol": 0.0}, {"member": "SiH(NMe2)3", "note": "2p3/2 of surface Co bonded to 9 Co, and to N and Si of the species; its own record has a doubt; its sort is unchecked against measurements", "r²SCAN": 0.0, "RPBE": -0.07, "PBEsol": -0.08}], "agreement": {"margin": 0.1, "all methods": {"on_each_member's_sign": {"agree": 0, "disagree": 0, "too_close_to_tell": 2}, "on_each_pair's_order": {"agree": 0, "disagree": 0, "too_close_to_tell": 1}}, "RPBE against r²SCAN": {"on_each_member's_sign": {"agree": 0, "disagree": 0, "too_close_to_tell": 2}, "on_each_pair's_order": {"agree": 0, "disagree": 0, "too_close_to_tell": 1}, "mean_difference": -0.045, "mean_absolute_difference_as_percent_of_the_mean_size": null, "mean_absolute_difference_in_changes_between_members_as_percent_of_their_mean_size": null}, "PBEsol against r²SCAN": {"on_each_member's_sign": {"agree": 0, "disagree": 0, "too_close_to_tell": 2}, "on_each_pair's_order": {"agree": 0, "disagree": 0, "too_close_to_tell": 1}, "mean_difference": -0.06, "mean_absolute_difference_as_percent_of_the_mean_size": null, "mean_absolute_difference_in_changes_between_members_as_percent_of_their_mean_size": null}}}]}